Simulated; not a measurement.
{"formula": "C8H7BrO3", "space_group": "C2/c", "property": "relaxed structure and formation energy", "method": {"name": "r²SCAN+rVV10", "program": "dft", "known_error": "On molecular and organic crystals with hydrogen in our tests, none with a Hubbard U, it put 14 formation energies 0.1 eV per atom below their measured enthalpies, and made volumes 5% too small, on average. Its competing phases and elements may have used any of our builds. Put on one zero, their energies agreed within 0.13 meV per atom in nine of ten, but about one magnetic run in fifty ended in another state."}, "notes": ["The hull is built from a list of measured and predicted phases of these elements, in the same method. Most of those were relaxed by a learned potential and then loosely by DFT, which in a few left the potential's cell as it was.", "The formation energy leaves out zero-point energy, which matters with so much hydrogen.", "The cohesive energy is relative to free atoms, and not to free molecules.", "An organic compound can lie far above the hull and still keep, since its bonds change only over high barriers.", "The groups are judged by their atoms' distances, and leave out bonds to metals.", "A label such as C1 counts that element's sites, in the structure's order.", "The formation energy is relative to graphite, H₂ molecules, O₂ molecules and solid Br₂.", "Our list of phases has no other structure of this formula, so none was compared.", "In a crystal of molecules, the gap in r²SCAN+rVV10 was typically 35 to 45% narrower than by G₀W₀ in our tests."], "structure": {"cell": {"a": 28.527, "b": 3.834, "c": 16.662, "beta": 119.65}, "sites": [["C", "8f", 0.0157, 0.1745, 0.3909], ["C", "8f", 0.0718, 0.4017, 0.1667], ["C", "8f", 0.1168, 0.3129, 0.822], ["C", "8f", 0.1174, 0.4154, 0.7417], ["C", "8f", 0.1608, 0.1438, 0.8913], ["C", "8f", 0.1633, 0.344, 0.733], ["C", "8f", 0.2064, 0.0764, 0.8833], ["C", "8f", 0.2076, 0.1755, 0.8047], ["H", "8f", 0.0042, 0.0543, 0.9159], ["H", "8f", 0.037, 0.3558, 0.4482], ["H", "8f", 0.0405, 0.104, 0.3608], ["H", "8f", 0.0817, 0.3699, 0.8285], ["H", "8f", 0.132, 0.4442, 0.1158], ["H", "8f", 0.2411, 0.0549, 0.4383], ["H", "8f", 0.243, 0.1252, 0.7984], ["O", "8f", 0.0312, 0.3418, 0.1827], ["O", "8f", 0.0705, 0.3102, 0.0948], ["O", "8f", 0.1662, 0.4364, 0.6582], ["Br", "8f", 0.1599, 0.0103, 0.4987]], "relaxed_in": "r²SCAN+rVV10", "before_relaxation": {"source": "a measured one from the Crystallography Open Database", "space_group": "C2/c", "cell": {"a": 29.203, "b": 4.072, "c": 16.679, "beta": 120.47}, "sites": [["C", "8f", 0.0134, 0.1961, 0.3887], ["C", "8f", 0.0727, 0.4031, 0.1642], ["C", "8f", 0.1178, 0.2975, 0.8168], ["C", "8f", 0.1183, 0.4135, 0.7383], ["C", "8f", 0.1609, 0.1316, 0.8849], ["C", "8f", 0.1629, 0.3567, 0.7299], ["C", "8f", 0.2049, 0.0786, 0.8766], ["C", "8f", 0.2062, 0.1899, 0.7999], ["H", "8f", 0.0028, 0.0007, 0.9067], ["H", "8f", 0.0326, 0.3354, 0.4421], ["H", "8f", 0.0358, 0.1402, 0.364], ["H", "8f", 0.0882, 0.3329, 0.8228], ["H", "8f", 0.1331, 0.455, 0.115], ["H", "8f", 0.234, 0.0334, 0.4232], ["H", "8f", 0.2361, 0.1534, 0.795], ["O", "8f", 0.0333, 0.3671, 0.1815], ["O", "8f", 0.0715, 0.2952, 0.0954], ["O", "8f", 0.1664, 0.4606, 0.6563], ["Br", "8f", 0.16, 0.0289, 0.4905]]}}, "values": {"formation_energy_eV_per_atom": -0.325, "energy_above_hull_meV_per_atom": 242, "cohesive_energy_eV_per_atom": 4.96, "band_gap_eV": 2.91, "gap_is_direct": true, "least_direct_gap_eV": 2.91, "density_g_per_cm3": 1.94, "volume_Å3_per_atom": 10.42, "magnetic_order": "none", "covalent_groups_of_non_metals_per_formula_unit": {"C8H7BrO3": 1}, "dimensions_of_bonding": 0, "is_polar": false, "nearest_neighbours_Å": {"H–O": 0.99, "C–H": 1.08, "C–O": 1.23, "C–C": 1.38, "C–Br": 1.9}, "neighbours": {"C1": "3 H at 1.09 Å and 1 O at 1.44 Å", "C2": "2 O at 1.23 and 1.33 Å and 1 C at 1.46 Å", "C3, C7 and C8": "1 H at 1.08 Å and 2 C at 1.38 to 1.40 Å (C–C–C 120°)", "C4": "3 C (1 at 1.40, 1 at 1.41 and 1 at 1.46 Å)", "C5": "2 C at 1.38 and 1.40 Å (121° apart) and 1 Br at 1.90 Å", "C6": "1 O at 1.34 Å and 2 C at 1.40 and 1.41 Å", "H1, H2, H3, H4, H6 and H7": "1 C at 1.08 to 1.09 Å", "H5": "1 O at 0.99 Å, facing 1 O at 1.69 Å (O–H···O 148°)", "O1": "2 C at 1.33 and 1.44 Å (116° apart)", "O2": "1 C at 1.23 Å", "O3": "1 H at 0.99 Å and 1 C at 1.34 Å", "Br": "1 C at 1.90 Å"}, "lowest_mixture_of_other_formulas": [{"formula": "(H3O)Br·2H2O", "space_group": "Cc", "share_of_atoms": 0.579, "formation_energy_eV_per_atom": -0.978, "structure_is_from": "the Materials Project"}, {"formula": "C", "share_of_atoms": 0.421}], "energy_above_that_mixture_meV_per_atom": 242}, "measured": ["Measured at an unlisted temperature: a = 29.203 Å, b = 4.072 Å, c = 16.679 Å and β = 120.47° (Xiao et al., Acta Crystallographica E, 2005; COD 2207493). The relaxed volume is 7.3% smaller. In the measured cell, the relaxed fractional coordinates put every atom but H within 0.16 Å of its measured place, and every H within 0.30 Å. A measured place of H is often rough, above all where it was found with X-rays, which hardly see H and put it too near the atom that it is bonded to."], "notes_on_the_results": {"notes": ["DFT reaches this structure both by itself and after a learned potential has taken the relaxation's first steps. No distortion of lower symmetry was looked for, except any that an order of spins or orbitals brings, so the crystal may be unstable against one.", "Its volume ends 7% smaller than in the measured structure from which it began. The calculation leaves out thermal and zero-point expansion.", "The strongest bonds, judged by their lengths, form separate C₈H₇O₃Br groups, and the shortest contact between those is H–H at 2.37 Å. Between atoms other than H it is O–Br at 3.05 Å.", "No moments survive from a start with parallel spins.", "The band gap is direct, at the zone-boundary point k = (1, 0, 0). The valence bands are as high at Γ, to within 0.01 eV. Here k is in the reciprocal axes of the conventional cell."]}, "run_times": {"relaxation_and_ground_state": ["The learned potential PET-MAD, first guess at the structure, which DFT may not use (76 atoms): 55 s on 4 vCPUs (AMD EPYC).", "r²SCAN+rVV10 single point, 2 runs (76 atoms, 20 k-points, spin-polarised): 37 to 47 s each on 16 vCPUs (Intel Xeon).", "r²SCAN+rVV10 relaxation, 5 runs (76 atoms): from 13 s (12 k-points, 2 steps) to 2.1 min (20 k-points, 15 steps) on 16 vCPUs (Intel Xeon), summing to 3.9 min.", "r²SCAN+rVV10 single point with band energies, 2 runs (76 atoms, 20 k-points): 43 s (bands at 22 k-points) and 53 s (bands at 50 k-points) on 16 vCPUs (Intel Xeon).", "Together these used 1.9 vCPU-hours."]}}